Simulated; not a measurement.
{"material": "amorphous SiO₂/largely crystalline HfO₂ with an oxide layer of 50% B and 50% P", "family": "dipole layers between amorphous silica and largely crystalline hafnia", "design": {"dopant": "P", "codopant": "B", "share": 50}, "added_cations_1e14_per_cm2": {"B": 3.63, "P": 3.63}, "method": "Learned potentials made this structure. NEP89 quenched the two films, and PET-MAD relaxed them, and then, with every mass set to 25 u, melted the middle of the stack at 5000 K, held it at 3200 K for 4.5 ps, cooled it to 1400 K in 9 ps and then to 100 K, and relaxed it. r²SCAN at 500 eV (PAW, Γ point, dipole correction) then relaxed it for up to 12 steps, towards 0.12 eV/Å. Atoms tagged 0 stayed where the potentials put them, and those tagged 2 moved as one body. The undoped stacks' and crystalline oxides' values were calculated beforehand in the DFT code, with the same PAW files. A threshold shift is the vacuum step of a blank, which is the same stack with a layer of HfO₂, less this stack's. In trials with P alone, no chain of bonds joined the silica to the hafnia in 3 of 16 cells. The shift of such a cell is that of two separate faces with the oxide between them, and not of a bonded gate stack.", "check_against_measurements": "This method missed its check: for six elements, differences between mean shifts were 0.32 V off, where 0.25 was allowed and predicting no change gives 0.44. That supports a large change's direction, and not its size. The other quantities are unchecked. No measured shift was compared for B. No measured shift was compared for P.", "limits": "There is no silicon channel, gate metal or fixed charge, and the layer was put at the interface by hand. The potentials have no explicit long-range electrostatics. PET-MAD's energies favour large dipoles more than r²SCAN's do, so it probably exaggerates differences between layers. The slab's free faces can set its gap. The melt's height is fixed by an assumed volume for each oxide, which the added thickness mostly repeats.", "note": "This is one small glass. Its step scatters from glass to glass by 0.6 to 1.2 V, depending on the layer, so only the mean of many is a prediction. A state's shares are as the DFT code divides it among the atoms, and another division would give other shares.", "zero_of_the_shifts": "The blank only adds HfO₂ to HfO₂, which should shift nothing, yet its vacuum step lies 0.26 ± 0.05 V from that of the stack with no layer, for an unknown cause. So the zero of these shifts is unsure by about that much, and those from the blank were mostly more negative than the measured ones.", "threshold_shift_of_all_cells_V": {"mean": -0.343, "standard_error": 0.113, "cells": 126, "mean_from_the_stack_with_no_layer": -0.078}, "r2SCAN": {"vacuum_step_hafnia_less_silica_eV": -0.189, "slab_gap_eV": 3.757, "highest_filled_state_shares": {"O": 0.94, "Si": 0.0, "Hf": 0.05, "P": 0.0, "B": 0.01}, "lowest_empty_state_shares": {"O": 0.61, "Si": 0.38, "Hf": 0.0, "P": 0.0, "B": 0.0}, "threshold_shift_V": -1.361, "largest_force_left_eV_per_angstrom": 0.109, "dopants": {"B": {"effective_coordination_number": 3.17, "oxygen_bond_angstrom": 1.394, "share_of_its_oxygens_on_Si": 0.18, "share_of_its_oxygens_on_Hf": 0.55}, "P": {"effective_coordination_number": 3.92, "oxygen_bond_angstrom": 1.534, "share_of_its_oxygens_on_Si": 0.2, "share_of_its_oxygens_on_Hf": 0.6}}, "Si_O_Si_bridges": 44, "oxygens_on_one_Si": 8, "O_O_bonds": 0}, "structure_from_the_learned_potentials": {"cell_angstrom": [10.5, 10.5, 30.0], "elements": "O O Si O O O O O O O Si O O O Si Si O O Si Si O O Si Si O O Si O Si Si O Si Si Si Si Si O Si Si O Si O Si O O O O O Si O O O O O O Si O O O O O O O Si O O Si O O O O O Hf O O Hf O O O O O Hf Hf Hf O Hf O O O O Hf O O O Hf O O Hf Hf O O O O O O O Hf O O O Hf Hf Hf O O O O O O O O Hf O O O Hf Hf Hf O Hf O Hf O O Hf O O O O Hf Hf Hf O O O P O O O B P O O O P O O O P O B B O B O O O O", "tags": "010111010010110100001001011111000111000000000101000011110111110111111000211212212211112222212211112211211212211121122121221121121222211211221221111111111111111111111111", "positions_angstrom": [[8.918, 8.432, 8.626], [3.555, 0.028, 12.463], [9.775, 1.052, 7.393], [7.927, 10.258, 10.318], [9.596, 7.5, 14.476], [5.66, 0.821, 11.269], [4.837, 8.443, 8.224], [9.727, 4.87, 14.368], [6.283, 1.078, 8.84], [0.777, 1.049, 6.805], [6.914, 7.943, 12.301], [5.702, 6.305, 5.796], [0.021, 9.565, 10.357], [4.882, 6.518, 10.2], [7.134, 6.383, 6.668], [1.778, 9.668, 15.134], [3.78, 4.45, 5.541], [2.109, 9.531, 5.68], [1.842, 8.138, 6.522], [5.511, 2.351, 8.194], [7.24, 8.306, 13.846], [2.535, 3.349, 7.495], [4.111, 5.93, 6.192], [7.996, 3.871, 10.667], [6.579, 3.515, 7.972], [4.712, 8.435, 17.649], [0.658, 0.647, 10.076], [4.045, 4.868, 12.077], [8.229, 8.054, 15.119], [8.963, 9.034, 10.146], [4.159, 5.885, 7.816], [8.142, 3.76, 7.694], [2.794, 3.078, 9.064], [2.284, 1.009, 12.678], [2.625, 4.062, 11.876], [10.208, 4.215, 12.883], [8.94, 2.442, 7.093], [2.239, 0.499, 6.378], [9.228, 8.556, 7.036], [8.087, 7.658, 6.266], [5.133, 6.892, 8.659], [8.111, 5.044, 6.669], [3.501, 2.99, 6.23], [4.367, 2.756, 9.263], [4.866, 2.257, 6.72], [1.05, 0.842, 11.645], [2.849, 6.98, 5.873], [6.495, 4.474, 10.83], [3.508, 9.333, 8.554], [3.264, 0.193, 7.66], [6.653, 6.576, 8.21], [2.259, 8.384, 8.091], [8.242, 8.026, 11.287], [1.222, 4.742, 12.533], [2.748, 2.584, 12.562], [4.657, 10.062, 11.397], [0.204, 7.961, 6.578], [2.361, 4.09, 10.254], [7.799, 2.274, 10.858], [6.285, 6.438, 12.396], [5.635, 8.838, 11.797], [1.824, 0.441, 14.136], [8.663, 4.085, 9.205], [6.952, 1.002, 10.325], [3.7, 9.729, 10.102], [9.074, 4.463, 11.76], [5.397, 5.536, 11.392], [1.85, 1.68, 9.445], [10.266, 2.622, 13.188], [9.102, 10.183, 6.784], [2.8, 1.732, 5.448], [9.939, 0.973, 9.012], [10.373, 8.103, 24.126], [7.911, 9.916, 18.499], [8.528, 2.621, 20.684], [6.872, 2.855, 24.128], [2.619, 2.56, 19.965], [1.625, 4.148, 24.5], [3.372, 1.38, 22.738], [4.858, 0.295, 20.909], [10.371, 9.354, 22.542], [3.372, 2.854, 24.126], [8.677, 1.242, 18.977], [1.324, 6.493, 18.973], [8.69, 10.292, 20.887], [10.14, 3.996, 20.444], [8.623, 1.709, 24.552], [3.372, 6.631, 22.74], [6.874, 6.63, 22.74], [8.621, 9.398, 24.5], [8.623, 5.518, 23.027], [7.15, 5.192, 18.433], [10.373, 6.632, 22.736], [1.621, 1.707, 24.55], [0.624, 6.54, 15.224], [10.107, 5.236, 18.897], [7.715, 2.996, 18.316], [0.006, 9.289, 20.403], [3.373, 8.104, 24.127], [5.122, 1.708, 24.552], [1.69, 0.1, 20.862], [1.736, 8.026, 20.412], [10.372, 1.381, 22.74], [1.845, 2.393, 17.004], [7.238, 7.523, 19.343], [5.123, 6.958, 24.552], [5.344, 6.673, 19.018], [6.872, 9.353, 22.544], [10.372, 4.105, 22.546], [9.249, 1.203, 16.87], [8.699, 6.624, 18.148], [6.926, 9.43, 20.078], [6.874, 8.103, 24.127], [5.054, 8.314, 20.253], [3.065, 10.106, 18.579], [5.118, 4.148, 24.501], [8.619, 4.15, 24.502], [3.4, 6.207, 19.461], [6.873, 1.381, 22.74], [1.524, 4.568, 15.57], [8.625, 6.957, 24.552], [5.122, 0.267, 23.027], [0.096, 6.739, 17.014], [1.518, 5.096, 20.777], [3.372, 4.104, 22.542], [3.502, 4.278, 20.319], [7.004, 3.9, 20.287], [1.621, 0.268, 23.025], [5.387, 5.34, 20.759], [5.122, 5.518, 23.028], [5.122, 9.398, 24.5], [8.621, 0.269, 23.027], [6.872, 4.103, 22.544], [0.04, 0.021, 18.88], [3.308, 9.235, 20.525], [1.62, 9.398, 24.498], [2.243, 7.926, 17.637], [8.511, 5.183, 20.931], [3.373, 9.352, 22.543], [10.373, 2.854, 24.128], [1.598, 1.368, 18.86], [1.622, 5.518, 23.028], [1.621, 6.958, 24.552], [10.0, 7.697, 19.349], [3.759, 3.777, 16.268], [3.324, 8.978, 17.481], [4.881, 5.893, 17.09], [9.554, 0.776, 14.404], [5.275, 2.714, 20.747], [5.523, 1.426, 20.413], [2.202, 3.856, 16.73], [1.733, 8.135, 14.664], [6.58, 1.041, 19.662], [4.75, 3.909, 18.584], [9.52, 0.157, 15.853], [3.081, 9.776, 16.148], [8.462, 9.578, 15.742], [10.496, 2.473, 19.171], [4.924, 4.384, 17.142], [6.227, 3.807, 16.575], [8.88, 4.12, 15.279], [9.43, 2.104, 14.124], [7.809, 7.232, 16.419], [7.429, 4.05, 17.432], [8.532, 2.874, 14.812], [0.419, 9.996, 16.035], [2.108, 4.69, 17.989], [8.515, 4.552, 16.497]]}, "structure_after_r2SCAN": {"cell_angstrom": [10.5, 10.5, 30.0], "elements": "O O Si O O O O O O O Si O O O Si Si O O Si Si O O Si Si O O Si O Si Si O Si Si Si Si Si O Si Si O Si O Si O O O O O Si O O O O O O Si O O O O O O O Si O O Si O O O O O Hf O O Hf O O O O O Hf Hf Hf O Hf O O O O Hf O O O Hf O O Hf Hf O O O O O O O Hf O O O Hf Hf Hf O O O O O O O O Hf O O O Hf Hf Hf O Hf O Hf O O Hf O O O O Hf Hf Hf O O O P O O O B P O O O P O O O P O B B O B O O O O", "tags": "010111010010110100001001011111000111000000000101000011110111110111111000211212212211112222212211112211211212211121122121221121121222211211221221111111111111111111111111", "positions_angstrom": [[8.918, 8.432, 8.626], [3.505, 0.179, 12.394], [9.775, 1.052, 7.393], [7.959, 10.325, 10.31], [9.663, 7.908, 14.302], [5.662, 0.884, 11.264], [4.837, 8.443, 8.224], [9.838, 5.243, 14.172], [6.283, 1.078, 8.84], [0.777, 1.049, 6.805], [6.893, 8.062, 12.284], [5.702, 6.305, 5.796], [0.034, 9.585, 10.343], [4.9, 6.592, 10.203], [7.134, 6.383, 6.668], [1.842, 10.019, 15.012], [3.78, 4.45, 5.541], [2.109, 9.531, 5.68], [1.842, 8.138, 6.522], [5.511, 2.351, 8.194], [7.228, 8.537, 13.782], [2.535, 3.349, 7.495], [4.111, 5.93, 6.192], [7.989, 3.942, 10.667], [6.579, 3.515, 7.972], [4.91, 8.918, 17.378], [0.649, 0.675, 10.081], [4.062, 5.0, 12.046], [8.304, 8.412, 14.999], [8.966, 9.073, 10.138], [4.159, 5.885, 7.816], [8.142, 3.76, 7.694], [2.794, 3.078, 9.064], [2.272, 1.217, 12.591], [2.641, 4.252, 11.755], [10.285, 4.51, 12.735], [8.94, 2.442, 7.093], [2.239, 0.499, 6.378], [9.228, 8.556, 7.036], [8.087, 7.658, 6.266], [5.133, 6.892, 8.659], [8.111, 5.044, 6.669], [3.501, 2.99, 6.23], [4.367, 2.756, 9.263], [4.866, 2.257, 6.72], [0.993, 0.929, 11.637], [2.849, 6.98, 5.873], [6.5, 4.561, 10.829], [3.508, 9.333, 8.554], [3.264, 0.193, 7.66], [6.653, 6.576, 8.21], [2.259, 8.384, 8.091], [8.211, 8.085, 11.254], [1.275, 5.026, 12.318], [2.737, 2.764, 12.387], [4.627, 10.147, 11.381], [0.204, 7.961, 6.578], [2.399, 4.211, 10.136], [7.783, 2.344, 10.87], [6.296, 6.548, 12.411], [5.591, 8.912, 11.764], [1.841, 0.839, 14.087], [8.663, 4.085, 9.205], [6.962, 1.053, 10.333], [3.687, 9.769, 10.085], [9.072, 4.635, 11.676], [5.428, 5.637, 11.406], [1.85, 1.708, 9.456], [10.415, 2.935, 13.078], [9.102, 10.183, 6.784], [2.8, 1.732, 5.448], [9.939, 0.973, 9.012], [10.634, 8.645, 23.883], [8.176, 10.35, 18.307], [8.778, 3.135, 20.478], [7.134, 3.397, 23.885], [2.795, 3.114, 19.743], [1.887, 4.69, 24.257], [3.634, 1.922, 22.496], [5.074, 0.827, 20.673], [10.632, 9.896, 22.299], [3.634, 3.396, 23.883], [8.894, 1.72, 18.768], [1.574, 6.984, 18.767], [8.96, 10.816, 20.65], [10.411, 4.474, 20.213], [8.884, 2.251, 24.31], [3.634, 7.173, 22.498], [7.135, 7.172, 22.497], [8.882, 9.94, 24.257], [8.884, 6.06, 22.785], [7.354, 5.657, 18.224], [10.635, 7.174, 22.494], [1.883, 2.249, 24.308], [0.72, 6.95, 15.018], [10.371, 5.685, 18.658], [7.9, 3.459, 18.116], [0.266, 9.796, 20.167], [3.634, 8.646, 23.885], [5.384, 2.25, 24.309], [1.935, 0.637, 20.612], [2.003, 8.551, 20.184], [10.633, 1.923, 22.497], [2.06, 2.899, 16.779], [7.47, 7.987, 19.191], [5.385, 7.5, 24.309], [5.571, 7.182, 18.76], [7.133, 9.895, 22.301], [10.633, 4.647, 22.303], [9.376, 1.59, 16.657], [8.94, 7.079, 18.034], [7.178, 9.901, 19.884], [7.135, 8.645, 23.884], [5.281, 8.838, 19.979], [3.298, 10.609, 18.336], [5.38, 4.69, 24.258], [8.88, 4.692, 24.259], [3.652, 6.705, 19.232], [7.134, 1.923, 22.498], [1.696, 5.02, 15.298], [8.886, 7.499, 24.31], [5.384, 0.809, 22.784], [0.266, 7.224, 16.799], [1.768, 5.623, 20.537], [3.634, 4.646, 22.3], [3.755, 4.787, 20.095], [7.264, 4.418, 20.086], [1.883, 0.81, 22.782], [5.641, 5.853, 20.511], [5.384, 6.06, 22.785], [5.383, 9.94, 24.258], [8.882, 0.811, 22.784], [7.134, 4.645, 22.302], [0.299, 0.495, 18.627], [3.559, 9.766, 20.293], [1.882, 9.94, 24.256], [2.436, 8.414, 17.441], [8.789, 5.709, 20.668], [3.634, 9.894, 22.3], [10.634, 3.396, 23.885], [1.824, 1.873, 18.643], [1.883, 6.06, 22.785], [1.883, 7.5, 24.31], [10.256, 8.158, 19.186], [3.959, 4.284, 15.988], [3.521, 9.459, 17.262], [5.095, 6.377, 16.838], [9.614, 1.1, 14.229], [5.529, 3.219, 20.492], [5.771, 1.93, 20.166], [2.407, 4.355, 16.472], [1.853, 8.514, 14.467], [6.828, 1.5, 19.441], [4.911, 4.383, 18.326], [9.581, 0.494, 15.68], [3.198, 10.214, 15.929], [8.464, 9.973, 15.556], [10.704, 2.941, 18.928], [5.116, 4.868, 16.897], [6.421, 4.275, 16.356], [9.021, 4.494, 15.098], [9.542, 2.438, 13.988], [7.973, 7.618, 16.331], [7.62, 4.508, 17.232], [8.66, 3.242, 14.652], [0.441, 10.259, 15.873], [2.329, 5.234, 17.696], [8.709, 4.965, 16.302]]}, "run_times": ["melt and quench of 2 cells with the learned potential PET-MAD, 64 runs (168 atoms): 2,124 to 6,098 s each on 4 vCPUs (AMD EPYC, Intel Xeon).", "r²SCAN relaxation, 128 runs (168 atoms): 118 to 1,279 s each on 16 vCPUs (AMD EPYC, Intel Xeon).", "HSE06 single point, 4 runs (168 atoms): 417 to 1,063 s each on 16 vCPUs (AMD EPYC, Intel Xeon)."]}